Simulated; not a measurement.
{"formula": "Ni3Pt2", "space_group": "I4/mmm", "property": "relaxed structure and formation energy", "method": {"name": "r²SCAN", "program": "dft", "known_error": "On magnetic metals in our tests, it missed measured formation enthalpies by 0.08 eV per atom and volumes by 2% on average. Its competing phases and elements may have used any of our builds. Put on one zero, their energies agreed within 0.13 meV per atom in nine of ten, but about one magnetic run in fifty ended in another state."}, "notes": ["A learned potential took the relaxation's first steps, and DFT finished it. No distortion of lower symmetry was looked for, except any that an order of spins or orbitals brings, so the crystal may be unstable against one.", "The values with spin–orbit coupling rest on a further run, with no atom moved and the spins started along c. All the others leave it out.", "The hull is built from a list of measured and predicted phases of these elements, in the same method. Most of those were relaxed by a learned potential and then loosely by DFT, which in a few left the potential's cell as it was.", "In our tests the cohesive energies of 22 transition metals missed by 0.4 eV per atom on average, and a compound carries its elements' errors in proportion.", "The states at the Fermi level are averaged over about 0.1 eV.", "A label such as Ni1 counts that element's sites, in the structure's order.", "The formation energy is relative to ferromagnetic fcc Ni and fcc Pt.", "r²SCAN can give a metal moments that are too large, or that the real one lacks, and can choose the wrong order."], "values": {"formation_energy_eV_per_atom": -0.023, "energy_above_hull_meV_per_atom": 92, "cohesive_energy_eV_per_atom": 5.09, "band_gap_eV": 0.0, "states_at_fermi_level_per_eV_per_atom": 1.07, "unenhanced_sommerfeld_coefficient_mJ_per_K2_per_mol_of_atoms": 2.51, "density_g_per_cm3": 14.92, "volume_Å3_per_atom": 12.61, "magnetic_order": "ferromagnetic", "kind_of_order_is_decided_in_this_method": true, "net_moment_μB_per_formula_unit": 2.93, "formation_energy_with_spin_orbit_eV_per_atom": -0.019, "band_gap_with_spin_orbit_eV": 0.0, "states_at_fermi_level_with_spin_orbit_per_eV_per_atom": 1.1, "dimensions_of_bonding": 3, "is_polar": false, "nearest_neighbours_Å": {"Ni–Ni": 2.45, "Ni–Pt": 2.6}, "neighbours": {"Ni1": "12 Ni (8 at 2.45 and 4 at 2.68 Å) [cuboctahedron]", "Ni2": "8 Ni (4 at 2.45 and 4 at 2.68 Å) and 4 Pt at 2.60 Å [cuboctahedron]", "Pt": "4 Ni at 2.60 Å and 8 Pt (4 at 2.68 and 4 at 2.84 Å) [cuboctahedron]"}, "lowest_mixture_of_other_formulas": [{"formula": "NiPt", "space_group": "P4/mmm", "share_of_atoms": 0.6, "formation_energy_eV_per_atom": -0.132, "structure_is_from": "the Materials Project"}, {"formula": "Ni3Pt", "space_group": "Pm-3m", "share_of_atoms": 0.4, "formation_energy_eV_per_atom": -0.09, "structure_is_from": "the Materials Project"}], "energy_above_that_mixture_meV_per_atom": 92}, "structure": {"cell": {"a": 2.685, "c": 17.494}, "sites": [["Ni", "2a", 0, 0, 0], ["Ni", "4e", 0, 0, 0.4118], ["Pt", "4e", 0, 0, 0.1896]], "relaxed_in": "r²SCAN", "before_relaxation": {"source": "a calculated one from the Alexandria database", "space_group": "I4/mmm", "cell": {"a": 2.698, "c": 17.825}, "sites": [["Ni", "2a", 0, 0, 0], ["Ni", "4e", 0, 0, 0.4118], ["Pt", "4e", 0, 0, 0.1903]]}}, "notes_on_the_results": {"notes": ["Another structure of this formula, one from Alexandria in space group P-1, lies 53 meV per atom below the crystal. That structure has a formation energy of −0.076 eV per atom and 12.7 Å³ per atom, and is listed with 10 atoms in its primitive cell. On its own mesh of k-points, that structure's gap is zero in r²SCAN."]}, "run_times": {"relaxation_and_ground_state": ["The learned potential PET-OMat, first guess at the structure, which DFT may not use (5 atoms): 10 s on 4 vCPUs (AMD EPYC).", "r²SCAN single point, 14 runs: from 7 s (5 atoms, 484 k-points, light settings) to 40 s (10 atoms, 256 k-points, spin-polarised, light settings) on 4 vCPUs (AMD EPYC), summing to 3.8 min.", "r²SCAN single point, 5 runs (spin-polarised): from 12 s to 51 s (both of those: 10 atoms, 800 k-points) on 16 vCPUs (AMD EPYC), summing to 2.1 min.", "r²SCAN relaxation (5 atoms, 675 k-points, spin-polarised, 5 steps): 19 s on 4 vCPUs (AMD EPYC).", "r²SCAN relaxation, 3 runs (spin-polarised): from 14 s (5 atoms, 1,600 k-points, 5 steps) to 66 s (10 atoms, 800 k-points, 6 steps) on 16 vCPUs (AMD EPYC), summing to 1.9 min.", "r²SCAN single point (10 atoms, 324 k-points, spin-polarised, light settings): 27 s on 16 vCPUs (AMD EPYC).", "r²SCAN single point with band energies (5 atoms, 1,600 k-points, bands at 292 k-points, spin-polarised): 13 s on 16 vCPUs (AMD EPYC).", "r²SCAN single point with density of states (5 atoms, 288 k-points, 2,304-point k-mesh for the density of states, spin-polarised): 21 s on 4 vCPUs (AMD EPYC).", "r²SCAN+SOC single point with density of states (5 atoms, 288 k-points, 2,304-point k-mesh for the density of states): 18 s on 16 vCPUs (AMD EPYC).", "Together these used 99 vCPU-minutes."]}}